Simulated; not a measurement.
{"formula": "ZrGa3", "space_group": "I4/mmm", "property": "vacancy", "of": {"defect": "Ga vacancy", "site": ["Ga", "4e", 0, 0, 0.3767], "charge": 0}, "method": {"name": "r²SCAN supercell, relaxed in a fixed cell", "program": "dft", "known_error": "In 25 pure metals the vacancy's energy was 0.3 eV from the measured one on average and up to 1.1 eV off; no alloy or metallic compound was checked, and of magnetic compounds only two oxides, whose O vacancies were 0.3 and 0.9 eV too high."}, "notes": ["It is in a supercell of 72 atoms that repeats every 11.9 Å.", "In the compound the chemical potential of Ga is at most its element's, and wherever it is lower, the vacancy costs less by as much.", "An element's sites are numbered in the order in which the structure lists them."], "structure": {"cell": {"a": 3.951, "c": 17.465}, "sites": [["Zr", "4e", 0, 0, 0.1184], ["Ga", "4c", 0, 0.5, 0], ["Ga", "4d", 0, 0.5, 0.25], ["Ga", "4e", 0, 0, 0.3767]], "relaxed_in": "r²SCAN", "starting_structure": "a calculated one from the Materials Project"}, "values": {"formation_energy_with_its_atom_put_in_its_element_eV": 0.86, "the_same_with_no_atom_moved_eV": 1.07, "element_as": "α-Ga (space group Cmce)", "change_of_net_moment_muB": 0.0}, "ground_state": {"method": "r²SCAN", "program": "dft", "energy_above_hull_meV_per_atom": 0, "magnetic_order": "none"}, "notes_on_the_results": {"notes": ["Of the sites that DFT relaxed, the cheapest is Ga3.", "Relaxing moves the nearest atoms: 4 Zr by 0.04 Å outwards; 8 Ga by 0.10 Å inwards.", "A learned potential (PET-OMat) gave DFT its first guesses, and found no other low minimum by pushing the atoms around this vacancy. Also relaxed: Ga1, 0.07 eV higher (its largest move is Ga's 0.21 Å); Ga2, 0.18 eV higher (its largest move is Ga's 0.34 Å). Part of that comparison is only on the relaxation's coarser k-points."]}, "run_times": {"this_property": ["The learned potential PET-OMat, relaxations of a supercell with a vacancy (71 atoms, 3 defect positions): 70 s on 16 vCPUs (AMD EPYC).", "r²SCAN relaxation in a fixed cell, 5 runs (16 k-points): from 26 s (72 atoms, 5 steps) to 42 s (71 atoms, 6 steps) on 16 vCPUs (AMD EPYC), summing to 2.8 min.", "r²SCAN single point, 13 runs (71 atoms): from 18 s (16 k-points) to 96 s (5×5×5 k-mesh) on 16 vCPUs (AMD EPYC), summing to 10 min.", "r²SCAN single point, 2 runs (8 atoms): 8 s (144 k-points) and 18 s (1,125 k-points) on 4 vCPUs (AMD EPYC).", "Together these used 3.8 vCPU-hours.", "Its runs, timed or not, include those on the perfect crystal, but not any shared ones behind its element's energy."]}}